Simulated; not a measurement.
{"material": "amorphous SiO₂/largely crystalline HfO₂ with an oxide layer of 50% B and 50% Mo", "family": "dipole layers between amorphous silica and largely crystalline hafnia", "design": {"dopant": "Mo", "codopant": "B", "share": 50}, "added_cations_1e14_per_cm2": {"B": 3.63, "Mo": 3.63}, "method": "Learned potentials made this structure. NEP89 quenched the two films, and PET-MAD relaxed them, and then, with every mass set to 25 u, melted the middle of the stack at 5000 K, held it at 3200 K for 4.5 ps, cooled it to 1400 K in 9 ps and then to 100 K, and relaxed it. r²SCAN at 500 eV (PAW, Γ point, dipole correction) then relaxed it for up to 12 steps, towards 0.12 eV/Å. Atoms tagged 0 stayed where the potentials put them, and those tagged 2 moved as one body. The undoped stacks' and crystalline oxides' values were calculated beforehand in the DFT code, with the same PAW files. A threshold shift is the vacuum step of a blank, which is the same stack with a layer of HfO₂, less this stack's.", "check_against_measurements": "This method missed its check: for six elements, differences between mean shifts were 0.32 V off, where 0.25 was allowed and predicting no change gives 0.44. That supports a large change's direction, and not its size. The other quantities are unchecked. No measured shift was compared for B. No measured shift was compared for Mo.", "limits": "There is no silicon channel, gate metal or fixed charge, and the layer was put at the interface by hand. The potentials have no explicit long-range electrostatics. PET-MAD's energies favour large dipoles more than r²SCAN's do, so it probably exaggerates differences between layers. The slab's free faces can set its gap. The melt's height is fixed by an assumed volume for each oxide, which the added thickness mostly repeats.", "note": "This is one small glass. Its step scatters from glass to glass by 0.6 to 1.2 V, depending on the layer, so only the mean of many is a prediction. A state's shares are as the DFT code divides it among the atoms, and another division would give other shares.", "zero_of_the_shifts": "The blank only adds HfO₂ to HfO₂, which should shift nothing, yet its vacuum step lies 0.26 ± 0.05 V from that of the stack with no layer, for an unknown cause. So the zero of these shifts is unsure by about that much, and those from the blank were mostly more negative than the measured ones. This layer's mean shift is negative from the blank and positive from the stack with no layer, so the calculation doesn't show which way it moves a threshold.", "threshold_shift_of_all_cells_V": {"mean": -0.224, "standard_error": 0.072, "cells": 122, "mean_from_the_stack_with_no_layer": 0.048}, "r2SCAN": {"vacuum_step_hafnia_less_silica_eV": -1.961, "slab_gap_eV": 2.578, "highest_filled_state_shares": {"Si": 0.0, "O": 0.94, "Hf": 0.05, "B": 0.01, "Mo": 0.0}, "lowest_empty_state_shares": {"Si": 0.0, "O": 0.4, "Hf": 0.04, "B": 0.0, "Mo": 0.56}, "threshold_shift_V": 0.72, "largest_force_left_eV_per_angstrom": 0.074, "dopants": {"B": {"effective_coordination_number": 3.17, "oxygen_bond_angstrom": 1.391, "share_of_its_oxygens_on_Si": 0.31, "share_of_its_oxygens_on_Hf": 0.69}, "Mo": {"effective_coordination_number": 3.93, "oxygen_bond_angstrom": 1.78, "share_of_its_oxygens_on_Si": 0.12, "share_of_its_oxygens_on_Hf": 0.65}}, "Si_O_Si_bridges": 42, "oxygens_on_one_Si": 12, "O_O_bonds": 0}, "structure_from_the_learned_potentials": {"cell_angstrom": [10.5, 10.5, 30.0], "elements": "Si Si O O O O Si Si O Si Si Si O O Si O O O O O Si Si Si O Si Si O O Si Si O Si O O O O O Si Si O O O O O O O O O O O Si O Si O O O Si O O O Si O O O O O O O O Si Si O O O O O Hf Hf Hf O O O Hf O O O O O Hf O Hf O Hf O O O O Hf O O Hf O Hf Hf Hf O O Hf Hf O Hf O O O O O Hf O O O O O Hf Hf Hf O Hf O Hf O O O O O O Hf O O O O O Hf O Hf O O O O B O O O O O O Mo O B O B O Mo O Mo O O O O B Mo", "tags": "11101110100010000010101010011111000100001110011001001010010111100110010111211111121212222121212112221222111211222212111221212112221111222222112111111111111111111111111111", "positions_angstrom": [[2.094, 0.399, 12.502], [8.094, 1.045, 9.364], [1.813, 5.667, 9.707], [2.651, 1.291, 7.439], [10.137, 9.236, 15.496], [9.133, 9.279, 12.19], [4.344, 6.633, 11.698], [8.625, 1.405, 6.329], [5.277, 5.026, 17.289], [2.862, 2.906, 7.369], [1.826, 6.92, 8.722], [10.411, 3.842, 6.28], [2.175, 9.22, 16.892], [6.499, 3.457, 7.602], [7.624, 4.631, 7.647], [4.256, 3.054, 6.448], [7.015, 5.874, 6.823], [8.949, 10.359, 5.907], [7.991, 7.065, 12.813], [7.37, 8.236, 5.781], [9.549, 0.276, 11.799], [3.783, 0.12, 7.476], [2.831, 4.501, 10.167], [3.461, 9.398, 6.445], [7.785, 8.42, 11.94], [7.291, 8.768, 8.987], [8.755, 1.414, 7.972], [6.97, 5.653, 14.386], [9.203, 2.957, 12.821], [7.738, 3.881, 10.471], [8.717, 1.412, 12.613], [1.809, 3.327, 12.928], [2.096, 7.242, 5.576], [6.136, 8.044, 8.097], [7.091, 1.838, 5.843], [1.728, 7.613, 14.761], [9.135, 4.276, 7.192], [0.604, 6.722, 6.063], [6.324, 7.329, 6.634], [3.176, 3.6, 8.828], [8.13, 1.105, 16.586], [0.61, 0.47, 11.961], [7.411, 2.364, 9.973], [7.843, 4.937, 9.21], [9.776, 2.42, 5.697], [7.585, 8.026, 10.374], [1.816, 8.301, 9.633], [1.421, 3.504, 6.862], [3.222, 7.095, 7.899], [9.048, 3.827, 11.432], [3.409, 7.758, 6.421], [8.639, 8.682, 8.028], [3.366, 7.474, 14.364], [4.869, 7.239, 5.912], [4.221, 7.94, 10.718], [10.0, 7.893, 5.798], [8.78, 8.806, 6.38], [2.979, 10.126, 11.399], [7.026, 10.352, 9.235], [6.565, 4.122, 11.572], [8.167, 4.79, 15.087], [3.247, 6.785, 12.886], [2.04, 3.818, 11.402], [5.224, 0.85, 7.252], [3.758, 9.966, 8.937], [0.255, 2.918, 13.124], [4.129, 5.31, 10.763], [0.204, 5.249, 5.443], [0.657, 6.54, 7.68], [3.182, 9.076, 10.164], [5.748, 2.313, 6.73], [9.318, 0.516, 10.235], [7.856, 9.389, 17.358], [6.297, 2.304, 20.991], [7.99, 2.4, 24.552], [3.489, 0.556, 18.504], [3.679, 6.106, 17.543], [5.384, 4.034, 20.284], [4.897, 7.668, 20.3], [0.881, 5.816, 20.876], [10.156, 2.912, 17.329], [2.74, 5.904, 24.546], [7.465, 9.831, 19.208], [10.432, 2.402, 24.495], [8.362, 3.523, 14.078], [7.992, 5.898, 24.547], [2.734, 9.403, 24.549], [10.386, 7.655, 22.538], [9.137, 7.651, 24.125], [7.265, 9.934, 15.139], [6.55, 9.399, 23.024], [4.062, 2.646, 19.898], [9.138, 0.648, 24.127], [9.373, 3.923, 19.675], [7.663, 4.146, 22.735], [3.828, 6.559, 15.609], [6.727, 7.678, 19.307], [3.884, 0.65, 24.125], [5.136, 0.649, 22.54], [7.665, 0.647, 22.739], [1.381, 2.089, 17.605], [5.137, 7.648, 22.538], [3.884, 7.652, 24.122], [3.886, 4.151, 24.126], [10.253, 0.513, 20.439], [6.244, 9.592, 20.864], [0.772, 2.331, 20.972], [1.301, 5.904, 23.019], [2.342, 9.296, 18.992], [4.214, 5.764, 19.819], [6.55, 5.898, 23.024], [7.664, 7.651, 22.737], [5.136, 4.15, 22.542], [10.388, 0.65, 22.539], [8.734, 6.574, 19.987], [10.433, 5.903, 24.492], [5.736, 10.112, 13.994], [1.153, 1.003, 15.93], [1.504, 3.77, 19.038], [2.414, 7.655, 22.73], [2.415, 0.654, 22.733], [3.743, 9.408, 20.521], [6.549, 2.396, 23.025], [1.089, 5.741, 15.32], [1.298, 9.404, 23.02], [7.599, 4.285, 16.573], [4.832, 0.807, 20.42], [10.428, 9.404, 24.494], [1.301, 2.403, 23.022], [2.739, 2.403, 24.55], [1.862, 5.439, 17.068], [1.017, 7.804, 18.886], [3.263, 2.613, 16.93], [5.947, 0.676, 18.689], [5.175, 9.399, 24.492], [9.137, 4.148, 24.122], [5.181, 2.399, 24.498], [5.183, 5.903, 24.498], [7.986, 9.4, 24.557], [2.415, 4.153, 22.735], [6.557, 5.963, 20.87], [8.319, 2.552, 17.861], [10.387, 4.149, 22.536], [10.341, 7.669, 20.392], [4.336, 8.747, 14.285], [4.389, 2.39, 10.895], [4.718, 0.453, 15.897], [6.53, 9.295, 12.416], [7.41, 6.699, 20.026], [9.617, 5.49, 15.3], [1.079, 9.44, 20.881], [2.071, 9.989, 13.843], [3.875, 7.915, 18.493], [1.893, 4.428, 14.131], [6.79, 3.897, 18.76], [0.417, 4.085, 20.362], [2.583, 1.862, 13.005], [7.789, 10.297, 16.335], [9.093, 9.308, 20.308], [6.31, 4.148, 17.391], [0.926, 0.535, 18.804], [1.242, 9.742, 15.478], [5.677, 1.475, 13.254], [4.615, 1.472, 17.272], [4.261, 3.92, 13.206], [8.625, 1.15, 19.382], [5.742, 6.523, 12.493], [5.917, 2.706, 16.975], [6.882, 6.376, 13.227], [5.257, 2.938, 12.242]]}, "structure_after_r2SCAN": {"cell_angstrom": [10.5, 10.5, 30.0], "elements": "Si Si O O O O Si Si O Si Si Si O O Si O O O O O Si Si Si O Si Si O O Si Si O Si O O O O O Si Si O O O O O O O O O O O Si O Si O O O Si O O O Si O O O O O O O O Si Si O O O O O Hf Hf Hf O O O Hf O O O O O Hf O Hf O Hf O O O O Hf O O Hf O Hf Hf Hf O O Hf Hf O Hf O O O O O Hf O O O O O Hf Hf Hf O Hf O Hf O O O O O O Hf O O O O O Hf O Hf O O O O B O O O O O O Mo O B O B O Mo O Mo O O O O B Mo", "tags": "11101110100010000010101010011111000100001110011001001010010111100110010111211111121212222121212112221222111211222212111221212112221111222222112111111111111111111111111111", "positions_angstrom": [[2.116, 0.334, 12.415], [8.097, 1.03, 9.353], [1.842, 5.675, 9.728], [2.651, 1.291, 7.439], [10.216, 8.891, 15.644], [9.343, 9.237, 12.131], [4.461, 6.595, 11.611], [8.625, 1.405, 6.329], [5.403, 4.923, 17.253], [2.862, 2.906, 7.369], [1.826, 6.92, 8.722], [10.411, 3.842, 6.28], [2.363, 9.119, 16.726], [6.499, 3.457, 7.602], [7.624, 4.631, 7.647], [4.256, 3.054, 6.448], [7.015, 5.874, 6.823], [8.949, 10.359, 5.907], [8.125, 7.047, 12.764], [7.37, 8.236, 5.781], [9.708, 0.241, 11.68], [3.783, 0.12, 7.476], [2.87, 4.505, 10.151], [3.461, 9.398, 6.445], [7.961, 8.41, 11.889], [7.291, 8.768, 8.987], [8.755, 1.414, 7.972], [7.053, 5.596, 14.27], [9.355, 2.908, 12.748], [7.814, 3.868, 10.458], [8.913, 1.352, 12.558], [1.976, 3.258, 12.922], [2.096, 7.242, 5.576], [6.136, 8.044, 8.097], [7.091, 1.838, 5.843], [1.877, 7.501, 14.679], [9.135, 4.276, 7.192], [0.604, 6.722, 6.063], [6.324, 7.329, 6.634], [3.176, 3.6, 8.828], [8.242, 0.988, 16.506], [0.764, 0.574, 11.616], [7.447, 2.35, 9.995], [7.843, 4.937, 9.21], [9.776, 2.42, 5.697], [7.681, 8.009, 10.342], [1.84, 8.29, 9.652], [1.421, 3.504, 6.862], [3.222, 7.095, 7.899], [9.16, 3.78, 11.363], [3.409, 7.758, 6.421], [8.639, 8.682, 8.028], [3.509, 7.466, 14.254], [4.869, 7.239, 5.912], [4.3, 7.894, 10.638], [10.0, 7.893, 5.798], [8.78, 8.806, 6.38], [3.108, 10.037, 11.432], [7.026, 10.352, 9.235], [6.659, 4.128, 11.574], [8.248, 4.734, 14.966], [3.389, 6.694, 12.824], [2.159, 3.755, 11.389], [5.224, 0.85, 7.252], [3.758, 9.966, 8.937], [0.394, 2.918, 13.098], [4.218, 5.266, 10.695], [0.204, 5.249, 5.443], [0.657, 6.54, 7.68], [3.235, 9.036, 10.148], [5.748, 2.313, 6.73], [9.319, 0.422, 10.153], [7.904, 9.25, 17.207], [6.348, 2.216, 20.828], [8.073, 2.298, 24.379], [3.427, 0.575, 18.291], [3.857, 6.1, 17.37], [5.499, 3.98, 20.074], [4.992, 7.634, 20.153], [0.995, 5.708, 20.69], [10.327, 2.806, 17.14], [2.823, 5.803, 24.372], [7.539, 9.756, 19.036], [10.514, 2.301, 24.322], [8.466, 3.466, 13.976], [8.075, 5.797, 24.374], [2.816, 9.302, 24.376], [10.468, 7.554, 22.365], [9.219, 7.55, 23.951], [7.358, 9.873, 15.001], [6.632, 9.298, 22.851], [4.198, 2.592, 19.614], [9.22, 0.547, 23.954], [9.525, 3.785, 19.47], [7.746, 4.044, 22.562], [4.158, 6.699, 15.518], [6.817, 7.586, 19.155], [3.966, 0.549, 23.952], [5.219, 0.548, 22.367], [7.748, 0.546, 22.566], [1.532, 1.908, 17.416], [5.219, 7.547, 22.365], [3.967, 7.551, 23.949], [3.969, 4.05, 23.953], [10.321, 0.402, 20.268], [6.326, 9.49, 20.704], [0.911, 2.218, 20.788], [1.383, 5.803, 22.846], [2.421, 9.226, 18.82], [4.322, 5.72, 19.716], [6.633, 5.797, 22.85], [7.747, 7.549, 22.564], [5.219, 4.048, 22.368], [10.47, 0.549, 22.366], [8.841, 6.466, 19.764], [10.516, 5.802, 24.319], [5.825, 10.101, 13.868], [1.148, 0.797, 15.811], [1.636, 3.654, 18.825], [2.497, 7.553, 22.557], [2.498, 0.552, 22.56], [3.818, 9.391, 20.353], [6.632, 2.295, 22.852], [1.143, 5.678, 15.225], [1.38, 9.302, 22.846], [7.7, 4.187, 16.439], [4.896, 0.756, 20.251], [10.511, 9.302, 24.321], [1.383, 2.301, 22.848], [2.822, 2.302, 24.377], [2.046, 5.463, 16.914], [1.114, 7.723, 18.705], [3.327, 2.527, 16.638], [5.943, 0.524, 18.524], [5.258, 9.298, 24.319], [9.22, 4.046, 23.949], [5.264, 2.298, 24.325], [5.265, 5.802, 24.325], [8.068, 9.298, 24.384], [2.498, 4.051, 22.562], [6.699, 5.85, 20.702], [8.506, 2.482, 17.709], [10.469, 4.047, 22.363], [10.434, 7.56, 20.202], [4.265, 8.867, 14.043], [4.521, 2.288, 10.832], [4.854, 0.357, 15.773], [6.709, 9.3, 12.346], [7.517, 6.601, 19.841], [9.677, 5.453, 15.211], [1.157, 9.333, 20.722], [1.699, 9.839, 13.625], [4.0, 7.879, 18.372], [2.034, 4.364, 14.132], [6.944, 3.746, 18.618], [0.573, 3.964, 20.159], [2.654, 1.737, 13.034], [7.875, 10.19, 16.209], [9.182, 9.2, 20.109], [6.433, 4.023, 17.264], [0.946, 0.392, 18.636], [1.255, 9.526, 15.392], [5.858, 1.476, 13.191], [4.677, 1.422, 17.101], [4.258, 3.794, 13.117], [8.686, 1.062, 19.245], [5.877, 6.53, 12.376], [5.98, 2.637, 16.814], [7.001, 6.354, 13.129], [5.355, 2.898, 12.166]]}, "run_times": ["melt and quench of 2 cells with the learned potential PET-MAD, 64 runs (170 atoms): 2,168 to 5,358 s each on 4 vCPUs (AMD EPYC, Intel Xeon).", "r²SCAN relaxation, 128 runs (170 atoms): 112 to 1,341 s each on 16 vCPUs (AMD EPYC, Intel Xeon).", "HSE06 single point, 4 runs (170 atoms): 652 to 922 s each on 16 vCPUs (AMD EPYC, Intel Xeon)."]}